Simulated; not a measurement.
{"formula": "TiO2", "space_group": "Pbca", "property": "vacancy", "of": {"defect": "Ti vacancy", "charge": 0}, "method": {"name": "r²SCAN supercell, relaxed in a fixed cell", "program": "dft", "known_error": "In 25 pure metals the vacancy's energy was 0.3 eV from the measured one on average and up to 1.1 eV off, and five vacancies other than O's in compounds with a gap were 0.2 to 1.1 eV too low; no alloy or metallic compound was checked, and of magnetic compounds only two oxides, whose O vacancies were 0.3 and 0.9 eV too high."}, "notes": ["It is in a supercell of 96 atoms that repeats every 10.7 Å.", "In the compound the chemical potential of Ti is at most its element's, and wherever it is lower, the vacancy costs less by as much.", "Only the neutral defect was calculated, though in a crystal with a gap a charged one may cost less.", "The remaining notes are on the crystal's structure and ground state.", "The gap in r²SCAN is typically 20 to 30% too narrow, by our tests."], "caution": "Some of these results are doubtful; see the notes after them.", "values": {"formation_energy_with_its_atom_put_in_its_element_eV": 13.81, "element_as": "ω-Ti (space group P6/mmm, lower in r²SCAN than its usual form)", "change_of_net_moment_muB": 0.0}, "structure": {"cell": {"a": 5.135, "b": 9.189, "c": 5.454}, "sites": [["Ti", "8c", 0.1382, 0.129, 0.0944], ["O", "8c", 0.0353, 0.7302, 0.11], ["O", "8c", 0.1829, 0.5103, 0.3511]], "relaxed_in": "r²SCAN", "starting_structure": "a measured one from the Crystallography Open Database"}, "ground_state": {"method": "r²SCAN", "program": "dft", "energy_above_hull_meV_per_atom": 0, "magnetic_order": "none"}, "notes_on_the_results": {"notes": ["With no atom moved, it would take 19.03 eV in a run without spin, and perhaps far less with spin.", "Relaxing moves the nearest atoms: 6 O by between 0.93 Å inwards and 0.20 Å outwards. That counts only the distance from the site, and the whole move is up to 1.52 Å. The distances that shorten by 0.4 Å or more, to under 3.6 Å, are 1 O–O from 2.49 to 1.43 Å, 1 O–O from 2.82 to 1.43 Å, 1 O–Ti from 4.03 to 3.06 Å, 1 O–Ti from 4.31 to 3.17 Å, 1 O–Ti from 4.30 to 3.30 Å, 1 O–O from 2.79 to 2.37 Å and 1 more, which may include new bonds.", "The crystal's gap in r²SCAN is 2.74 eV, and the vacancy leaves 2.0 electrons in it, about 0.5 eV above the valence band.", "A learned potential (PET-OMat) gave DFT its first guess. It also pushed the atoms around this vacancy to look for other minima, and the lowest that it reached in that way led DFT to the form that counts. Such a search can miss a still lower one. Six further starting structures for DFT had a new bond or two between the vacancy's anions. Those gave no clearly lower form. Also relaxed: the same site from a starting structure with bonded anions, 0.47 eV higher (its largest move is O's 1.19 Å and its shortest new contact is O–O at 1.22 Å); the same site from a starting structure with bonded anions, 0.63 eV higher (its largest move is O's 1.41 Å, its shortest new contact is O–O at 1.41 Å and its highest filled level lies about 1.0 eV above the valence band); the same site from a starting structure with bonded anions, 0.75 eV higher (its largest move is O's 1.41 Å, its shortest new contact is O–O at 1.42 Å and its highest filled level lies about 0.5 eV above the valence band); the same site from a starting structure with bonded anions, 1.68 eV higher; the same site from a starting structure with bonded anions, 2.20 eV higher; the same site from the undistorted crystal, 2.58 eV higher."]}, "run_times": {"this_property": ["The learned potential PET-OMat, relaxations of a supercell with a vacancy (95 atoms, 1 defect position): 2.4 min on 16 vCPUs (AMD EPYC).", "r²SCAN relaxation in a fixed cell, 11 runs (9 k-points): from 69 s (95 atoms, 7 steps) to 3.8 min (95 atoms, spin-polarised, 13 steps) on 16 vCPUs (AMD EPYC), summing to 28 min.", "r²SCAN single point, 20 runs (95 atoms): from 37 s (9 k-points) to 2.6 min (9 k-points, spin-polarised) on 16 vCPUs, summing to 26 min.", "r²SCAN single point, 2 runs (24 atoms): 6 s (36 k-points) and 10 s (64 k-points) on 4 vCPUs (AMD EPYC).", "Together these used 15 vCPU-hours.", "Its runs, timed or not, include those on the perfect crystal, but not any shared ones behind its element's energy."]}}